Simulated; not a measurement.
{"formula": "CuCdAlTe3", "space_group": "Cm", "property": "surface energy and band edges", "of": {"face": "(1 0 0)", "terminations": ["CuTe, with Te at 1.95 Å beneath it as cut", "CdTe, with Al at 2.27 Å beneath it as cut"]}, "method": {"name": "r²SCAN+rVV10 on a slab", "program": "dft"}, "notes": ["The cut breaks 3.7 Cd–Te (2.80 Å) and 3.7 Cu–Te (2.59 Å) bonds per nm², for the two new faces together.", "The slab's two sides differ, so its energy and stress are their means, and any pair of numbers is in the order of the terminations.", "The slab is bare and stoichiometric. A learned potential (PET-OMat) chose its cut.", "The values leave out spin–orbit coupling.", "The remaining notes are on the crystal's structure and ground state.", "r²SCAN+rVV10 puts Cu's and Ag's filled d levels too high, so such a compound's gap is typically 0.6 to 1.1 eV too narrow, and can close."], "caution": "Some of these results are doubtful; see the notes after them.", "structure": {"cell": {"a": 14.451, "b": 4.342, "c": 6.21, "beta": 115.33}, "sites": [["Cu", "2a", 0, 0, 0], ["Cd", "2a", 0.3326, 0, 0.3168], ["Al", "2a", 0.6598, 0, 0.6341], ["Te", "2a", 0.1513, 0, 0.8802], ["Te", "2a", 0.5046, 0, 0.2199], ["Te", "2a", 0.8347, 0, 0.606]], "relaxed_in": "r²SCAN+rVV10", "starting_structure": "a calculated one, made by putting other elements into a structure from the Materials Project or the Crystallography Open Database and relaxing it with the learned potential PET-OMat", "slab": {"atoms": 18, "thickness_A": 19.6, "surface_cell": {"a": 4.34, "b": 6.21, "gamma": 90.0}}}, "values": {"mean_surface_energy_J_per_m2": null, "ionisation_energy_eV": null, "electron_affinity_eV": null}, "ground_state": {"method": "r²SCAN+rVV10", "program": "dft", "energy_above_hull_meV_per_atom": 16, "magnetic_order": "none"}, "notes_on_the_results": {"notes": ["As cut, the slab has an electric field inside, from a polar cut or from charge that passes between its sides, and it wasn't relaxed. Another termination of this face needn't have one. Such a field tilts a slab's levels, and makes its energy depend on its thickness. So its figures are unreliable, and none is given as a value."], "on_the_method": {"known_error": "None applies, since it gives no value."}}, "run_times": {"this_property": ["The learned potential PET-OMat, first guess at the structure, which DFT may not use (6 atoms): 8 s on 4 vCPUs (Intel Xeon).", "The learned potential PET-OMat, screening and relaxations of candidate slabs, 5 runs (at most 128 atoms): from 33 s (1 face) to 3.1 min (14 faces) on 16 vCPUs, summing to 6.8 min.", "r²SCAN+rVV10 relaxation in a fixed cell (30 atoms, 8 k-points, cell with vacuum, 5 steps): 5 s on one H100 GPU.", "r²SCAN+rVV10 relaxation in a fixed cell (48 atoms, 8 k-points, cell with vacuum, 6 steps): 1.8 min on 16 vCPUs (AMD EPYC).", "r²SCAN+rVV10 single point, 20 runs: from 15 s (12 atoms, 96 k-points) to 3.9 min (48 atoms, 56 k-points, cell with vacuum) on 16 vCPUs (AMD EPYC), summing to 28 min.", "r²SCAN+rVV10 single point, 4 runs (6 atoms): from 26 s (168 k-points) to 33 s (210 k-points) on 4 vCPUs, summing to 2.0 min.", "r²SCAN+rVV10 single point with band energies (48 atoms, 15 k-points, bands at 17 k-points, cell with vacuum): 2.8 min on 16 vCPUs (AMD EPYC).", "r²SCAN+rVV10 single point with band energies, 2 runs (6 atoms, bands at 1 k-point): 10 s (72 k-points) and 15 s (135 k-points) on 4 vCPUs (AMD EPYC).", "HSE06 single point with band energies (6 atoms, 72 k-points, bands at 2 k-points): 18 s on 16 vCPUs (AMD EPYC).", "HSE06 single point (30 atoms, 6 k-points, cell with vacuum): 17 min on 16 vCPUs (AMD EPYC).", "Together these used 15 vCPU-hours and 5 s of an H100.", "These runs were for 7 cuts of its faces together."]}}